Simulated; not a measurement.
{"formula": "V6AlP", "space_group": "Pm-3", "property": "orbital make-up of the electronic states", "method": {"name": "r²SCAN, with Löwdin's projections of the states", "program": "our DFT code", "known_error": "In our tests on 61 crystals, our DFT code and VASP agreed within 0.05 eV on a centre and 1 point on a share nine times in ten, but another choice of orbitals often changes a share by 10 to 60% of itself, and typically moves a centre by 0.1 eV, or by 0.3 for an early metal's d and 0.7 for a metal's p."}, "notes": ["Our DFT code projects the states on free atoms' orbitals, made orthogonal by Löwdin's method, and our own script averages over energy, so counts and shares are approximate.", "A shell's centre is the mean energy of the middle 80% of its filled states, over all its element's atoms, and its marks are the means around their 10% and 90% points. Its count includes its share of the bonds, so a formally empty shell has one too.", "Energies are from the Fermi level, and states are counted down to −17 eV. A shell may have gaps between its marks, so its centre is a mean and needn't be a level. Weight in a distant band can pull a mark far out, and the centre too.", "Densities of states are of both spins, and are converged to about 5%, except beside narrow peaks and in dips. Those at the Fermi level are averaged over about 0.1 eV, so beside a steep edge they take in its tail.", "The rest of the states lies in shells that aren't named, such as most elements' outer s, or in no orbital, as between the atoms. Most metals' empty p shells aren't projected on, so their neighbours' counts and shares take in part of that weight."], "caution": "The crystal's structure or ground state is in some doubt; see the notes after the results.", "values": {"filled_shells": {"V 3d": {"electrons_per_atom": 4.0, "centre_eV": -1.49, "lower_mark_eV": -3.9, "upper_mark_eV": -0.3}, "Al 3p": {"electrons_per_atom": 2.6, "centre_eV": -2.57, "lower_mark_eV": -4.9, "upper_mark_eV": -0.8}, "P 3p": {"electrons_per_atom": 3.8, "centre_eV": -4.77, "lower_mark_eV": -5.9, "upper_mark_eV": -2.2}}, "states_at_the_fermi_level_per_eV_per_atom": 1.11, "mean_states_per_eV_per_atom_in_ranges_from_the_fermi_level": {"−1.5 to 0 eV": 1.21, "−0.3 to 0 eV": 1.41, "0 to 0.3 eV": 0.84, "0 to 1.5 eV": 0.61}, "shares_at_the_fermi_level_percent": {"V 3d": 86, "Al 3p": 4, "P 3p": 1, "the rest": 8}, "states_at_the_fermi_level_per_eV_per_atom_of_its_element": {"V 3d": 1.28, "Al 3p": 0.37, "P 3p": 0.09}}, "structure": {"cell": {"a": 4.692}, "sites": [["V", "6f", 0.2587, 0, 0.5], ["Al", "1a", 0, 0, 0], ["P", "1b", 0.5, 0.5, 0.5]], "relaxed_in": "r²SCAN", "starting_structure": "a calculated one, made by putting other elements into a structure from the Materials Project or the Crystallography Open Database and relaxing it with the learned potential PET-OMat"}, "ground_state": {"method": "r²SCAN", "program": "our DFT code", "energy_above_hull_meV_per_atom": 74, "magnetic_order": "ferromagnetic", "kind_of_order_is_decided_in_this_method": false}, "notes_on_the_results": {"notes": ["Within 1.5 eV of the Fermi level the density of states, per eV and atom and averaged over about 0.1 eV, is highest (1.51) at −0.20 eV. It stays above half of that from −2.48 to +0.23 eV, which reaches beyond those 1.5 eV. Within 1.5 eV of the Fermi level it is lowest (0.44) at +0.40 eV.", "The remaining notes are on the crystal's structure and ground state.", "The magnetic order is undecided, since the lowest states are too close to rank with confidence. DFT often gives a metal weak moments that the real one lacks, so this one's may not be real."]}, "run_times": {"this_property": ["Our DFT code, r²SCAN single point with density of states (8 atoms, 8×8×8 k-mesh, 14×14×14 k-mesh for the density of states, spin-polarised): 19 s on 16 vCPUs (AMD EPYC)."]}}